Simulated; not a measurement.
{"series": "One O atom in each repeat of the asymmetric 35.4° boundary (1 -4 1)/(-11 -4 5) (Σ27) of Rh (fcc)", "what_changes": "its site, of which the three lowest are chosen and the rest sampled", "about": "These values are gathered from the members' own records, and the series may have further members that aren't given here. A pair of members is compared in the methods that have both. The methods disagree on it if two put it in opposite orders, each by more than any stated margin, and it's otherwise too close to tell if one is within that margin. Signs are counted likewise. A percentage is null where the mean size is within the margin. Agreement between methods doesn't show that they're right.", "quantities": [{"quantity": "the added specific resistance at 300 K, in fΩ m²", "methods_and_checks": ["Plane-wave DFT, of one flat boundary in a small repeat, which r²SCAN relaxed from learned potentials' proposals. Clean, it has about 0.45 fΩ m² in r²SCAN. A resistance is from the Landauer transmission, and leaves out the perfect crystals' ballistic one. We found no usable measurement of what a known amount of an impurity adds to a boundary's resistance. On elemental metals' clean boundaries this method missed its lab check, as in earlier studies, since real polycrystals resisted up to several times as much. These energies haven't been compared with measurements."], "members": [{"member": "number 1 of a learned potential's 146 sites", "r²SCAN": -0.006, "PBEsol": -0.009, "LAK": -0.002}, {"member": "number 2 of a learned potential's 146 sites", "r²SCAN": 0.025, "PBEsol": 0.02, "LAK": 0.028}, {"member": "number 3 of a learned potential's 146 sites", "r²SCAN": 0.019, "PBEsol": 0.014, "LAK": 0.023}, {"member": "number 18 of a learned potential's 146 sites", "r²SCAN": 0.016, "PBEsol": 0.012, "LAK": 0.019}, {"member": "number 46 of a learned potential's 146 sites", "r²SCAN": 0.026, "PBEsol": 0.025, "LAK": 0.026}, {"member": "number 75 of a learned potential's 146 sites", "r²SCAN": 0.03, "PBEsol": 0.029, "LAK": 0.031}, {"member": "number 104 of a learned potential's 146 sites", "r²SCAN": 0.052, "PBEsol": 0.05, "LAK": 0.052}, {"member": "number 132 of a learned potential's 146 sites", "r²SCAN": 0.049, "PBEsol": 0.043, "LAK": 0.053}], "agreement": {"margin": 0.007, "all methods": {"on_each_member's_sign": {"agree": 7, "disagree": 0, "too_close_to_tell": 1}, "on_each_pair's_order": {"agree": 20, "disagree": 0, "too_close_to_tell": 8}}, "PBEsol against r²SCAN": {"on_each_member's_sign": {"agree": 7, "disagree": 0, "too_close_to_tell": 1}, "on_each_pair's_order": {"agree": 21, "disagree": 0, "too_close_to_tell": 7}, "mean_difference": -0.00337, "mean_absolute_difference_as_percent_of_the_mean_size": 12.1, "mean_absolute_difference_in_changes_between_members_as_percent_of_their_mean_size": 10.7}, "LAK against r²SCAN": {"on_each_member's_sign": {"agree": 7, "disagree": 0, "too_close_to_tell": 1}, "on_each_pair's_order": {"agree": 20, "disagree": 0, "too_close_to_tell": 8}, "mean_difference": 0.00237, "mean_absolute_difference_as_percent_of_the_mean_size": 8.5, "mean_absolute_difference_in_changes_between_members_as_percent_of_their_mean_size": 9.4}}}, {"quantity": "the segregation energy from the bulk, in eV for each guest, which favours the boundary if negative", "methods_and_checks": ["Plane-wave DFT, of one flat boundary in a small repeat, which r²SCAN relaxed from learned potentials' proposals. Clean, it has about 0.45 fΩ m² in r²SCAN. A resistance is from the Landauer transmission, and leaves out the perfect crystals' ballistic one. We found no usable measurement of what a known amount of an impurity adds to a boundary's resistance. On elemental metals' clean boundaries this method missed its lab check, as in earlier studies, since real polycrystals resisted up to several times as much. These energies haven't been compared with measurements."], "members": [{"member": "number 1 of a learned potential's 146 sites", "r²SCAN": -2.08, "PBEsol": -2.24, "RPBE": -1.94}, {"member": "number 2 of a learned potential's 146 sites", "r²SCAN": -2.22, "PBEsol": -2.31, "RPBE": -2.06}, {"member": "number 3 of a learned potential's 146 sites", "r²SCAN": -2.1, "PBEsol": -2.24, "RPBE": -1.97}, {"member": "number 18 of a learned potential's 146 sites", "r²SCAN": -1.45, "PBEsol": -1.64, "RPBE": -1.37}, {"member": "number 46 of a learned potential's 146 sites", "r²SCAN": -1.2, "PBEsol": -1.35, "RPBE": -1.13}, {"member": "number 75 of a learned potential's 146 sites", "r²SCAN": -0.81, "PBEsol": -0.86, "RPBE": -0.75}, {"member": "number 104 of a learned potential's 146 sites", "r²SCAN": -0.63, "PBEsol": -0.67, "RPBE": -0.59}, {"member": "number 132 of a learned potential's 146 sites", "r²SCAN": -0.1, "PBEsol": -0.2, "RPBE": -0.1}], "agreement": {"margin": 0.1, "all methods": {"on_each_member's_sign": {"agree": 7, "disagree": 0, "too_close_to_tell": 1}, "on_each_pair's_order": {"agree": 25, "disagree": 0, "too_close_to_tell": 3}}, "PBEsol against r²SCAN": {"on_each_member's_sign": {"agree": 7, "disagree": 0, "too_close_to_tell": 1}, "on_each_pair's_order": {"agree": 25, "disagree": 0, "too_close_to_tell": 3}, "mean_difference": -0.115, "mean_absolute_difference_as_percent_of_the_mean_size": 8.7, "mean_absolute_difference_in_changes_between_members_as_percent_of_their_mean_size": 6.9}, "RPBE against r²SCAN": {"on_each_member's_sign": {"agree": 7, "disagree": 0, "too_close_to_tell": 1}, "on_each_pair's_order": {"agree": 26, "disagree": 0, "too_close_to_tell": 2}, "mean_difference": 0.085, "mean_absolute_difference_as_percent_of_the_mean_size": 6.4, "mean_absolute_difference_in_changes_between_members_as_percent_of_their_mean_size": 7.0}}}]}